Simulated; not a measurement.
{"formula": "Y0.238Hf0.762NiAl", "space_group": "P-62m", "property": "random alloy", "of": {"alloy": "Y1-xHfxNiAl", "x": 0.762}, "method": {"name": "r²SCAN on a special quasirandom cell of 63 atoms, at 0 K and without the entropy of mixing", "program": "The DFT code, and icet 4.0 for the arrangement", "known_error": "We have no test on such alloys, and in our tests on eight alloys of two metals, the mixing energy missed the measured or fitted one by 17 meV per atom on average, and by 48 in Cu–Au."}, "notes": ["Neither end member was found to have moments, and the cell was calculated without spin.", "The distances are means over each shared site's 11 nearest atoms."], "structure": {"cell": {"a": 6.891, "c": 3.5}, "sites": [[{"Y": 0.238, "Hf": 0.762}, "3f", 0.4129, 0, 0], ["Ni", "1a", 0, 0, 0], ["Ni", "2d", "1/3", "2/3", 0.5], ["Al", "3g", 0.7537, 0, 0.5]], "relaxed_in": "r²SCAN", "starting_structure": "one between the relaxed YNiAl and HfNiAl, both begun in the structure of YNiAl, which is a calculated one from the Materials Project"}, "values": {"mixing_energy_meV_per_atom": 11.0, "interaction_parameter_eV_per_shared_site": 0.183, "formation_energy_eV_per_atom": -0.643, "density_g_per_cm3": 8.41, "volume_Å3_per_atom": 15.99, "volume_above_vegards_law_percent": -0.3, "mean_nearest_neighbour_distances_Å": {"Y–Ni": 2.82, "Y–Al": 3.05, "Hf–Ni": 2.72, "Hf–Al": 2.98}}, "ground_state": {"method": "r²SCAN", "program": "dft", "energy_above_hull_meV_per_atom": 13}, "notes_on_the_results": {"notes": ["The mixing energy takes the end members on the cell's own k-points, and would be 11.1 meV per atom with them on their usual meshes. In our tests on small cells of metals, the k-points left errors of up to 4 meV per atom in the mixing energy.", "The structure is the supercell's average, in YNiAl's symmetry, and the atoms lie up to 0.23 Å from its sites. A learned potential took the relaxation's first steps, and DFT finished it.", "The formation energy is relative to hcp Hf, hcp Y (ferromagnetic in r²SCAN, unlike the real metal; the moments lower that metal by about 40 meV per Y atom), ferromagnetic fcc Ni and fcc Al."]}, "run_times": {"this_property": ["r²SCAN single point, 5 runs (9 atoms): from 13 s (96 k-points, spin-polarised) to 31 s (637 k-points) on 4 vCPUs (Intel Xeon), summing to 93 s.", "r²SCAN relaxation, 2 runs (9 atoms, 5 steps): 35 s (637 k-points) and 37 s (270 k-points) on 4 vCPUs (Intel Xeon).", "r²SCAN single point with band energies (9 atoms, 360 k-points, bands at 144 k-points): 32 s on 4 vCPUs (Intel Xeon Platinum 8488C).", "The learned potential PET-OMat, first guess at the structure, which DFT may not use (9 atoms): 14 s on 4 vCPUs (AMD EPYC).", "r²SCAN single point, 10 runs: from 10 s (9 atoms, 250 k-points, light settings) to 37 s (18 atoms, 5×5×5 k-mesh, spin-polarised, light settings) on 4 vCPUs (AMD EPYC), summing to 3.4 min.", "r²SCAN single point, 5 runs: from 19 s (9 atoms, 700 k-points) to 3.9 min (63 atoms, 100 k-points) on 16 vCPUs (AMD EPYC), summing to 5.7 min.", "r²SCAN relaxation (9 atoms, 396 k-points, 5 steps): 25 s on 4 vCPUs (AMD EPYC).", "r²SCAN relaxation, 2 runs (5 steps): 15 s (9 atoms, 960 k-points) and 3.3 min (63 atoms, 48 k-points) on 16 vCPUs (AMD EPYC).", "r²SCAN single point with band energies (9 atoms, 432 k-points, bands at 158 k-points): 13 s on 16 vCPUs (AMD EPYC).", "The learned potential PET-MAD, relaxations of the shaken end members, with the choice of their supercell (63 atoms): 32 s on 4 vCPUs (Intel Xeon).", "icet and the learned potential PET-MAD, search for a special quasirandom structure, and its relaxation to start DFT from (63 atoms): 51 s on 4 vCPUs (Intel Xeon).", "Together these used 3.1 vCPU-hours.", "Its runs, timed or not, include those on its pure end members."]}}